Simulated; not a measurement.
{"formula": "NbRuGa", "space_group": "P-62m", "property": "relaxed structure and formation energy", "method": {"name": "r²SCAN", "program": "dft", "known_error": "On alloys and other crystals with few anions or none in our tests, it missed measured formation enthalpies by 0.05 eV per atom and volumes by 1.5% on average. Its competing phases and elements may have used any of our builds. Put on one zero, their energies agreed within 0.13 meV per atom in nine of ten, but about one magnetic run in fifty ended in another state."}, "notes": ["A learned potential took the relaxation's first steps, and DFT finished it. No distortion of lower symmetry was looked for, except any that an order of spins or orbitals brings, so the crystal may be unstable against one.", "The hull is built from a list of measured and predicted phases of these elements, in the same method. Most of those were relaxed by a learned potential and then loosely by DFT, which in a few left the potential's cell as it was.", "In our tests the cohesive energies of 22 transition metals missed by 0.4 eV per atom on average, and a compound carries its elements' errors in proportion.", "The states at the Fermi level are averaged over about 0.1 eV.", "A label such as Ru1 counts that element's sites, in the structure's order.", "The formation energy is relative to bcc Nb, hcp Ru and α-Ga.", "Our list of phases has no other structure of this formula, so none was compared."], "values": {"formation_energy_eV_per_atom": -0.436, "energy_above_hull_meV_per_atom": 96, "cohesive_energy_eV_per_atom": 5.63, "band_gap_eV": 0.0, "states_at_fermi_level_per_eV_per_atom": 0.44, "unenhanced_sommerfeld_coefficient_mJ_per_K2_per_mol_of_atoms": 1.05, "density_g_per_cm3": 9.45, "volume_Å3_per_atom": 15.45, "magnetic_order": "none", "dimensions_of_bonding": 3, "is_polar": false, "nearest_neighbours_Å": {"Ru–Ga": 2.58, "Nb–Ru": 2.73}, "neighbours": {"Nb": "5 Ru (1 at 2.73 and 4 at 2.74 Å), 6 Ga (2 at 2.88 and 4 at 2.90 Å) and 2 Nb at 3.06 Å", "Ru1": "6 Ga at 2.58 Å, 3 Nb at 2.73 Å and 2 Ru at 3.06 Å", "Ru2": "3 Ga at 2.60 Å, 6 Nb at 2.74 Å and 2 Ru at 3.06 Å", "Ga": "4 Ru (2 at 2.58 and 2 at 2.60 Å), 6 Nb (2 at 2.88 and 4 at 2.90 Å) and 2 Ga at 3.06 Å [anticuboctahedron]"}, "lowest_mixture_of_other_formulas": [{"formula": "Ru2NbGa", "space_group": "Fm-3m", "share_of_atoms": 0.667, "formation_energy_eV_per_atom": -0.587, "structure_is_from": "the Materials Project"}, {"formula": "Nb3Ga2", "space_group": "P4/mbm", "share_of_atoms": 0.208, "formation_energy_eV_per_atom": -0.449, "structure_is_from": "the Materials Project"}, {"formula": "NbGa2", "space_group": "Pnma", "share_of_atoms": 0.125, "formation_energy_eV_per_atom": -0.378, "structure_is_by_analogy": true}], "energy_above_that_mixture_meV_per_atom": 96}, "structure": {"cell": {"a": 7.244, "c": 3.059}, "sites": [["Nb", "3f", 0.3762, 0, 0], ["Ru", "1a", 0, 0, 0], ["Ru", "2d", "1/3", "2/3", 0.5], ["Ga", "3g", 0.7127, 0, 0.5]], "relaxed_in": "r²SCAN", "before_relaxation": {"source": "a calculated one from the Alexandria database", "space_group": "P-62m", "cell": {"a": 7.33, "c": 3.051}, "sites": [["Nb", "3f", 0.3734, 0, 0], ["Ru", "1a", 0, 0, 0], ["Ru", "2d", "1/3", "2/3", 0.5], ["Ga", "3g", 0.7108, 0, 0.5]]}}, "notes_on_the_results": {"notes": ["No lower state came from starting with parallel or opposed spins."]}, "run_times": {"relaxation_and_ground_state": ["The learned potential PET-MAD, first guess at the structure, which DFT may not use (9 atoms): 10 s on 4 vCPUs (Intel Xeon).", "r²SCAN single point, 9 runs: from 9 s (9 atoms, 432 k-points, light settings) to 30 s (18 atoms, 150 k-points, spin-polarised, light settings) on 4 vCPUs (AMD EPYC), summing to 2.5 min.", "r²SCAN single point, 3 runs (18 atoms, 216 k-points, spin-polarised, light settings): 21 to 24 s each on 16 vCPUs (AMD EPYC), summing to 68 s.", "r²SCAN relaxation (9 atoms, 300 k-points, 4 steps): 20 s on 4 vCPUs (AMD EPYC).", "r²SCAN single point with band energies (9 atoms, 468 k-points, bands at 152 k-points): 12 s on 16 vCPUs (Intel Xeon).", "Together these used 33 vCPU-minutes."]}}